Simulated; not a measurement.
{"formula": "As2Te3", "space_group": "R-3m", "property": "surface energy and band edges", "of": {"face": "(0 0 0 1)", "termination": "Te, with As at 1.59 Å beneath it as cut"}, "method": {"name": "r²SCAN+rVV10 on a slab, with HSE06 for the band edges that are marked so", "program": "dft", "known_error": "In our tests on ten faces, ionisation energies were on average 0.4 eV off in HSE06 and 0.8 in r²SCAN, and up to 1.1 and 1.7 too low (MgO), and seven faces' affinities 0.3 and 0.4 eV off on average, and up to 0.9 and 1.2; the surface energy is untested."}, "notes": ["Layers, chains or molecules can stay where the learned potential left them, with forces under the limit, so the outer atoms' moves are unsure.", "The cut breaks no bond between nearest neighbours.", "The slab is bare and stoichiometric. A learned potential (PET-OMat) chose its cut and starting positions, from which r²SCAN+rVV10 relaxed it, with its middle held. A reconstruction may have been missed.", "The remaining notes are on the crystal's structure and ground state.", "A real form can lie above another if it is made at high pressure or temperature. DFT can also misrank two forms, as r²SCAN puts rutile above anatase, and hcp Co above bcc.", "The ground state's two gaps alone don't show whether spin–orbit coupling has inverted the bands."], "caution": "Some of these results are doubtful; see the notes after them.", "structure": {"cell": {"a": 4.048, "c": 29.965}, "sites": [["As", "6c", 0, 0, 0.3949], ["Te", "3a", 0, 0, 0], ["Te", "6c", 0, 0, 0.2188]], "relaxed_in": "r²SCAN+rVV10", "starting_structure": "a calculated one from the Materials Project", "slab": {"atoms": 15, "thickness_A": 30.0, "surface_cell": {"a": 4.05, "b": 4.05, "gamma": 120.0}}}, "values": {"surface_energy_J_per_m2": 0.18, "cleavage_energy_meV_per_A2": 22.9, "ionisation_energy_eV": 4.78, "electron_affinity_eV": 4.48, "ionisation_energy_hse06_eV": 4.87, "electron_affinity_hse06_eV": 4.35, "gap_at_face_eV": 0.3, "tensile_surface_stress_averaged_over_directions_N_per_m": 0.3, "outer_atoms_move_out_from_slab_middle_A": {"Te": -0.01}}, "ground_state": {"method": "r²SCAN+rVV10", "program": "dft", "energy_above_hull_meV_per_atom": 17, "magnetic_order": "none"}, "notes_on_the_results": {"notes": ["The values leave out spin–orbit coupling, which takes the crystal's gap from 0.30 to 0.21 eV, and can move both band edges. If it inverts the bands, the real face may have states that cross the gap.", "The remaining notes are on the crystal's structure and ground state.", "The crystal lies 17 meV per atom above another structure of this formula, a measured one (COD 9017478) in space group C2/m, whose strongest bonds, judged by their lengths, form chains.", "In r²SCAN+rVV10, a gap as narrow as this crystal's is often half the real one, or less."]}, "run_times": {"this_property": ["The learned potential PET-OMat, first guess at the structure, which DFT may not use (5 atoms): 8 s on 4 vCPUs (AMD EPYC).", "The learned potential PET-OMat, screening and relaxations of candidate slabs, 2 runs (at most 128 atoms): 76 s (1 face) and 2.2 min (14 faces) on 16 vCPUs (AMD EPYC).", "r²SCAN+rVV10 relaxation in a fixed cell (10 atoms, 36 k-points, cell with vacuum, 5 steps): 18 s on 4 vCPUs (AMD EPYC).", "r²SCAN+rVV10 relaxation in a fixed cell, 3 runs (cell with vacuum): from 7 s (15 atoms, 36 k-points, 2 steps) to 84 s (45 atoms, 12 k-points, 8 steps) on 16 vCPUs (AMD EPYC), summing to 2.4 min.", "r²SCAN+rVV10 single point, 5 runs: from 8 s (10 atoms, 16 k-points, cell with vacuum) to 17 s (5 atoms, 224 k-points) on 4 vCPUs (AMD EPYC), summing to 62 s.", "r²SCAN+rVV10 single point, 3 runs (cell with vacuum): from 9 s (30 atoms, 4 k-points) to 35 s (45 atoms, 14 k-points) on 16 vCPUs (AMD EPYC), summing to 61 s.", "r²SCAN+rVV10 single point with band energies, 2 runs (cell with vacuum): 10 s (15 atoms, 49 k-points, bands at 16 k-points) and 1.9 min (45 atoms, 14 k-points, bands at 26 k-points) on 16 vCPUs (AMD EPYC).", "r²SCAN+rVV10 single point with band energies, 2 runs (5 atoms, bands at 1 k-point): 7 s (121 k-points) and 8 s (144 k-points) on 4 vCPUs (AMD EPYC).", "HSE06 single point with band energies, 3 runs (5 atoms, 121 k-points): from 13 s (bands at 11 k-points) to 29 s (bands at 7 k-points) on 16 vCPUs (AMD EPYC), summing to 57 s.", "HSE06 single point, 2 runs (cell with vacuum): 26 s (10 atoms, 16 k-points) and 16 min (30 atoms, 4 k-points) on 16 vCPUs (AMD EPYC).", "Together these used 7.0 vCPU-hours.", "These runs were for 2 cuts of its faces together."]}}